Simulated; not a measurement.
{"formula": "Ca2MgPt2Ga3", "space_group": "Cm", "property": "relaxed structure and formation energy", "method": {"name": "r²SCAN", "program": "our DFT code", "known_error": "On alloys and other crystals with few anions or none in our tests, it missed measured formation enthalpies by 0.05 eV per atom and volumes by 1.5% on average. Its competing phases and elements may have used any of our builds. Put on one zero, their energies agreed within 0.13 meV per atom in nine of ten, but about one magnetic run in fifty ended in another state."}, "notes": ["A learned potential took the relaxation's first steps, and DFT finished it. No distortion of lower symmetry was looked for, except any that an order of spins or orbitals brings, so the crystal may be unstable against one.", "The values with spin–orbit coupling rest on a further run, with no atom moved. All the others leave it out. In our tests on six compounds, our DFT code and VASP differed by 0.01 eV per atom on average in the coupling's effect on the formation energy.", "The hull is built from a list of measured and predicted phases of these elements, in the same method. Most of those were relaxed by a learned potential and then loosely by DFT, which in a few left the potential's cell as it was.", "In our tests the cohesive energies of 22 transition metals missed by 0.4 eV per atom on average, and a compound carries its elements' errors in proportion.", "The states at the Fermi level are averaged over about 0.1 eV.", "A label such as Ca1 counts that element's sites, in the structure's order.", "The formation energy is relative to fcc Ca, hcp Mg, fcc Pt and α-Ga.", "Our list of phases has no other structure of this formula, so none was compared."], "values": {"formation_energy_eV_per_atom": -0.823, "energy_above_hull_meV_per_atom": 23, "cohesive_energy_eV_per_atom": 4.04, "band_gap_eV": 0.0, "states_at_fermi_level_per_eV_per_atom": 0.41, "unenhanced_sommerfeld_coefficient_mJ_per_K2_per_mol_of_atoms": 0.96, "density_g_per_cm3": 7.33, "volume_Å3_per_atom": 19.93, "magnetic_order": "none", "formation_energy_with_spin_orbit_eV_per_atom": -0.811, "band_gap_with_spin_orbit_eV": 0.0, "states_at_fermi_level_with_spin_orbit_per_eV_per_atom": 0.41, "dimensions_of_bonding": 3, "is_polar": true, "nearest_neighbours_Å": {"Pt–Ga": 2.58, "Mg–Pt": 2.66, "Ca–Pt": 2.86}, "neighbours": {"Ca1": "3 Pt (1 at 2.86 and 2 at 3.11 Å), 8 Ga at 3.11 to 3.49 Å, 2 Mg at 3.31 Å and 1 Ca at 3.75 Å [1 more Pt at 3.74 Å]", "Ca2": "3 Pt (1 at 2.91 and 2 at 3.07 Å), 7 Ga (3 at 3.18, 2 at 3.26 and 2 at 3.38 Å), 3 Mg (1 at 3.23 and 2 at 3.43 Å) and 1 Ca at 3.75 Å", "Mg": "3 Pt (1 at 2.66 and 2 at 2.71 Å), 4 Ga (1 at 2.85, 2 at 2.97 and 1 at 3.29 Å) and 5 Ca (1 at 3.23, 2 at 3.31 and 2 at 3.43 Å)", "Pt1": "5 Ga (2 at 2.58, 1 at 2.59 and 2 at 2.68 Å), 1 Mg at 2.66 Å and 3 Ca (1 at 2.86 and 2 at 3.11 Å)", "Pt2": "4 Ga (3 at 2.60 and 1 at 2.62 Å), 2 Mg at 2.71 Å and 3 Ca (1 at 2.91 and 2 at 3.07 Å)", "Ga1": "3 Pt (1 at 2.59 and 2 at 2.60 Å), 1 Mg at 2.85 Å, 3 Ga (2 at 3.11 and 1 at 3.15 Å) and 5 Ca (2 at 3.11, 1 at 3.18 and 2 at 3.38 Å)", "Ga2": "3 Pt (2 at 2.58 and 1 at 2.60 Å), 4 Ga (1 at 2.81, 2 at 3.11 and 1 at 3.15 Å) and 5 Ca (1 at 3.16, 2 at 3.18 and 2 at 3.31 Å)", "Ga3": "3 Pt (1 at 2.62 and 2 at 2.68 Å), 1 Ga at 2.81 Å, 3 Mg (2 at 2.97 and 1 at 3.29 Å) and 5 Ca (1 at 3.24, 2 at 3.26 and 2 at 3.49 Å)"}, "lowest_mixture_of_other_formulas": [{"formula": "CaPtGa", "space_group": "Pnma", "share_of_atoms": 0.562, "formation_energy_eV_per_atom": -0.989, "structure_is_from": "the Materials Project"}, {"formula": "Mg2PtGa", "space_group": "P6_3/mmc", "share_of_atoms": 0.25, "formation_energy_eV_per_atom": -0.709, "structure_is_from": "OQMD"}, {"formula": "CaGa2", "space_group": "P6_3/mmc", "share_of_atoms": 0.188, "formation_energy_eV_per_atom": -0.601, "structure_is_from": "the Materials Project"}], "energy_above_that_mixture_meV_per_atom": 23}, "structure": {"cell": {"a": 10.223, "b": 4.271, "c": 7.305, "beta": 90.82}, "sites": [["Ca", "2a", 0, 0, 0], ["Ca", "2a", 0.1338, 0, 0.5244], ["Mg", "2a", 0.4129, 0, 0.3214], ["Pt", "2a", 0.2794, 0, 0.0068], ["Pt", "2a", 0.8488, 0, 0.5305], ["Ga", "2a", 0.4165, 0, 0.7113], ["Ga", "2a", 0.7138, 0, 0.8295], ["Ga", "2a", 0.7248, 0, 0.2144]], "relaxed_in": "r²SCAN", "before_relaxation": {"source": "a calculated one from the Open Quantum Materials Database", "space_group": "Cm", "cell": {"a": 10.254, "b": 4.297, "c": 7.366, "beta": 90.82}, "sites": [["Ca", "2a", 0, 0, 0], ["Ca", "2a", 0.1352, 0, 0.5207], ["Mg", "2a", 0.4157, 0, 0.3176], ["Pt", "2a", 0.2811, 0, 0.0036], ["Pt", "2a", 0.8494, 0, 0.5254], ["Ga", "2a", 0.4206, 0, 0.7089], ["Ga", "2a", 0.7128, 0, 0.8237], ["Ga", "2a", 0.7215, 0, 0.2113]]}}, "notes_on_the_results": {"notes": ["No moments survive from a start with parallel spins."]}, "run_times": {"relaxation_and_ground_state": ["The learned potential PET-MAD, first guess at the structure, which DFT may not use (8 atoms): 12 s on 4 vCPUs (AMD EPYC).", "Our DFT code, r²SCAN single point, 3 runs (8 atoms): from 14 s (225 k-points, light settings) to 23 s (225 k-points, spin-polarised, light settings) on 4 vCPUs (AMD EPYC), summing to 59 s.", "Our DFT code, r²SCAN single point (8 atoms, 576 k-points): 14 s on 16 vCPUs (AMD EPYC).", "Our DFT code, r²SCAN relaxation, 2 runs (8 atoms): 15 s (240 k-points, 6 steps) and 22 s (576 k-points, 4 steps) on 16 vCPUs (AMD EPYC).", "Our DFT code, r²SCAN single point with band energies (8 atoms, 288 k-points, bands at 377 k-points): 18 s on 16 vCPUs (AMD EPYC).", "Our DFT code, r²SCAN single point with density of states (8 atoms, 108 k-points, 864-point k-mesh for the density of states): 10 s on 16 vCPUs (AMD EPYC).", "Our DFT code, r²SCAN+SOC single point with density of states (8 atoms, 108 k-points, 864-point k-mesh for the density of states): 41 s on 16 vCPUs (AMD EPYC).", "Together these used 37 vCPU-minutes."]}}